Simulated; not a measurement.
{"formula": "Zr3TiO", "space_group": "Pm-3m", "property": "surface energy and work function", "of": {"face": "(1 0 0)", "terminations": ["ZrTi, with Zr2O at 2.24 Å beneath it as cut", "Zr2O, with ZrTi at 2.24 Å beneath it as cut"]}, "method": {"name": "r²SCAN on a slab", "program": "dft", "known_error": "In our r²SCAN tests, work functions were 0.2 eV too low on average and up to 0.7 (37 faces of 16 crystals), and five elements' mean surface energies within 21% of measurement; compounds' are untested."}, "notes": ["The surface stress is rough: in our test on one face of a metal, it went from 0.8 to 1.9 N/m with the mesh and the thickness.", "The cut breaks 20.0 Zr–Ti (3.17 Å), 20.0 Zr–Zr (3.17 Å) and 5.0 Zr–O (2.24 Å) bonds per nm², for the two new faces together.", "The slab's two sides differ, so its energy and stress are their means, and any pair of numbers is in the order of the terminations.", "The slab is bare and stoichiometric. A learned potential (PET-OMat) chose its cut and starting positions, from which r²SCAN relaxed it, with its middle held. A reconstruction may have been missed, and no other thickness was tried."], "structure": {"cell": {"a": 4.476}, "sites": [["Zr", "3c", 0, 0.5, 0.5], ["Ti", "1a", 0, 0, 0], ["O", "1b", 0.5, 0.5, 0.5]], "relaxed_in": "r²SCAN", "starting_structure": "a calculated one from the Alexandria database", "slab": {"atoms": 15, "thickness_A": 13.4, "surface_cell": {"a": 4.48, "b": 4.48, "gamma": 90.0}}}, "values": {"mean_surface_energy_J_per_m2": 1.63, "work_function_eV": [3.83, 2.88], "mean_tensile_surface_stress_averaged_over_directions_N_per_m": 2.3, "outer_atoms_move_out_from_slab_middle_A": [{"Zr": -0.05, "Ti": -0.2}, {"Zr": -0.16, "O": 0.15}]}, "ground_state": {"method": "r²SCAN", "program": "dft", "energy_above_hull_meV_per_atom": 77, "magnetic_order": "none"}, "run_times": {"this_property": ["The learned potential PET-OMat, first guess at the structure, which DFT may not use (5 atoms): 10 s on 4 vCPUs (AMD EPYC).", "The learned potential PET-OMat, screening and relaxations of candidate slabs, 3 runs (at most 112 atoms): from 41 s (1 face) to 2.1 min (7 faces) on 16 vCPUs (AMD EPYC), summing to 3.8 min.", "r²SCAN relaxation in a fixed cell, 2 runs (cell with vacuum): 44 s (15 atoms, 81 k-points, 5 steps) and 48 s (30 atoms, 36 k-points, 6 steps) on 4 vCPUs.", "r²SCAN single point, 4 runs: from 14 s (5 atoms, 2,535 k-points) to 2.0 min (30 atoms, 81 k-points, cell with vacuum) on 4 vCPUs, summing to 3.3 min.", "r²SCAN relaxation in a fixed cell, 3 runs (cell with vacuum): from 65 s (25 atoms, 54 k-points, 5 steps) to 99 s (60 atoms, 24 k-points, 8 steps) on 16 vCPUs, summing to 4.2 min.", "r²SCAN single point, 2 runs (25 atoms, 117 k-points, cell with vacuum): 51 to 81 s each on 16 vCPUs (Intel Xeon).", "r²SCAN single point, 2 runs: 72 s (5 atoms, 2,457 k-points) and 81 s (10 atoms, 1,170 k-points) on 4 vCPUs.", "r²SCAN single point (60 atoms, 45 k-points, cell with vacuum): 5 s on one H100 GPU.", "Together these used 3.2 vCPU-hours and 5 s of an H100.", "These runs were for 5 cuts of its faces together."]}}